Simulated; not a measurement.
{"formula": "Se", "space_group": "P2_12_12_1", "property": "refractive index and optical absorption", "method": {"name": "r²SCAN+rVV10 by independent particles, moved to HSE06's gap, without excitons, local fields, phonons or spin–orbit coupling", "program": "dft", "known_error": "In our tests on 54 crystals with direct gaps over 1.2 eV, it missed the refractive index measured below the gap by 3% on average, while Abbe numbers were about a quarter too high, and absorption near the edge was often only half the measured."}, "notes": ["Local fields would lower the index and the absorption most for light polarised perpendicular to its chains.", "The onsets share the error of HSE06's gap. In our tests on 150 semiconductors to which it gave 1 to 4 eV, HSE06 missed the measured gap by 0.3 eV on average, and was up to about 1 eV too narrow in ionic ones.", "Coordinates of k are in the reciprocal axes of the conventional cell.", "The remaining notes are on the crystal's structure and ground state.", "The gap in r²SCAN+rVV10 is typically 20 to 30% too narrow, by our tests."], "caution": "The crystal's structure or ground state is in some doubt; see the notes after the results.", "structure": {"cell": {"a": 6.366, "b": 7.363, "c": 10.836}, "sites": [["Se", "4a", 0.1006, 0.0642, 0.0545], ["Se", "4a", 0.1298, 0.5674, 0.1161], ["Se", "4a", 0.2627, 0.8475, 0.1818], ["Se", "4a", 0.2433, 0.5159, 0.914]], "relaxed_in": "r²SCAN+rVV10", "starting_structure": "a calculated one from the Alexandria database"}, "values": {"refractive_index_at_long_wavelengths": 2.61, "electronic_permittivity": 6.83, "refractive_index_at_589_nm": 3.02, "refractive_index_at_589_nm_by_polarisation": {"along a": 3.06, "along b": 3.06, "along c": 2.94}, "birefringence_at_long_wavelengths": 0.061, "birefringence_at_589_nm": 0.119, "abbe_number": null, "onset_of_direct_absorption_at_1_per_μm_eV": 2.35, "onset_above_band_gap_eV": 0.09, "onset_of_direct_absorption_at_10_per_μm_eV": 2.51, "direct_absorption_at_589_nm_per_μm": 0, "efficiency_of_an_ideal_solar_cell_0.5_μm_thick_by_direct_absorption_percent": 14.7}, "measured": ["Measured on Se (amorphous): electronic permittivity 6.6 (298 K).", "Measured on Se (amorphous): electronic permittivity 5.95 (square of refractive index).", "Measured on Se (amorphous): refractive index 2.5.", "Measured on Se (trigonal, class 32, P3121): refractive index 2.737 (single crystal, at 1150 nm, in the basal plane).", "Measured on Se (trigonal, P3121): refractive index 3.41 (single crystal, at 10600 nm, along c, 296 K).", "Measured on Se (amorphous, glassy): refractive index 2.78 (at 589.3 nm).", "Measured on Se (amorphous, glassy): refractive index 2.94 (at 400 nm).", "Measured on Se (trigonal, P3121): refractive index 2.79 (single crystal, at 1060 nm, in the basal plane, 296 K).", "Measured on Se (trigonal, P3121): refractive index 3.573 (single crystal, at 1150 nm, along c, 296 K).", "Measured on Se (trigonal, P3121): size of the birefringence 1.04."], "ground_state": {"method": "r²SCAN+rVV10", "program": "dft", "energy_above_hull_meV_per_atom": 66, "magnetic_order": "none"}, "notes_on_the_results": {"notes": ["Every transition is moved up by 0.65 eV, which makes the least direct gap 2.34 eV, as in HSE06. The band gap in HSE06 is 2.26 eV, and without phonons nothing is absorbed between the two.", "The transition across r²SCAN+rVV10's least direct gap, at a point near k = (0.23, 0.06, 0.29), is weak: its Kane energy 2|p|²/m is 0.13 eV, as a mean over polarisations (0.28 along a, 0.04 along b and 0.06 along c). The first transition at that point whose mean Kane energy is 1 eV or more lies 1.34 eV higher.", "The polarisations' onsets lie close together: their spread, from where one reaches 1 per μm to where all do, is 0.04 eV.", "Up to 9 eV, the mean ε₂, smoothed by 0.1 eV, has peaks of 9.1 at 4.6 eV and 6.1 at 8.2 eV.", "The mean index rises by 0.6273 from 656 to 486 nm, for an Abbe number of 3.2, which doesn't count, since the crystal absorbs at or near those wavelengths.", "Sunlight (AM1.5G) offers 9.7 mA/cm² above the band gap of 2.26 eV, of which a film 500 nm thick on a mirror, with no reflection at its front, absorbs 8.2 by direct transitions. With only the radiative loss of a perfect absorber with that gap, a film's efficiency would be 14.7%.", "The remaining notes are on the crystal's structure and ground state.", "Another structure of this formula, a measured one (COD 9008579) in space group P3_221, lies 66 meV per atom below the crystal."]}, "run_times": {"this_property": ["HSE06 single point with band energies (16 atoms, 24 k-points, bands at 6 k-points): 73 s on 32 vCPUs (Intel Xeon).", "r²SCAN+rVV10 single point with independent-particle optics (16 atoms, 36 k-points, 18-point k-mesh for the optics, 216 bands, k·p interpolation between the k-points): 2.0 min on 4 vCPUs (Intel Xeon).", "r²SCAN+rVV10 single point with independent-particle optics (16 atoms, 36 k-points, 1 k-point for the optics, 31 empty bands): 79 s on 4 vCPUs (Intel Xeon).", "Together these used 52 vCPU-minutes."]}}